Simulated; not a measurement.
{"formula": "InGaN2", "space_group": "I-42d", "property": "point defect", "of": {"defect": "N on In's site"}, "method": {"name": "HSE06 supercell at one k-point, with the atoms held where r²SCAN left them after a search in PBEsol, and corrected for its size", "program": "VASP 6.6.1, with our DFT code for the band gap and the permittivities, and pydefect 0.10.1 for the correction", "known_error": "This sort of defect wasn't checked systematically, but donors' levels deeper than 0.1 eV were 0.3 eV from measured ones on average, and anion vacancies' 0.5 eV."}, "notes": ["Charges from +2 to −2 were calculated, in a supercell of 64 atoms whose images lie 9.5 Å apart. There, at one mean-value k-point, away from Γ, VASP relaxed 19 defect structures with PBEsol, and then, with r²SCAN, the best at each charge that the defect held. A relaxation stops, often at its first step in the second functional, once it is predicted to gain under 4 meV more in the first or 8 meV in the second, and that gain is counted. One that runs out of steps may have up to 50 meV left. The size correction (after Kumagai and Oba) uses a static permittivity of 12.0 to 12.3 by axis.", "Only the nearest neighbours are listed, so longer bonds may be left out."], "caution": "Some of these results are doubtful; see the notes after them.", "values": {"host_band_gap_eV": 1.5, "stable_charges": null, "transition_levels": [{"charges": "+2/+1", "above_valence_band_eV": 0.54, "below_conduction_band_eV": 0.95}, {"charges": "+1/0", "above_valence_band_eV": null, "below_conduction_band_eV": null}]}, "structure": {"cell": {"a": 4.771, "c": 9.364}, "sites": [["In", "4a", 0, 0, 0], ["Ga", "4b", 0, 0, 0.5], ["N", "8d", 0.2863, 0.25, 0.125]], "relaxed_in": "r²SCAN", "starting_structure": "a calculated one from the Alexandria database"}, "ground_state": {"method": "r²SCAN", "program": "our DFT code", "energy_above_hull_meV_per_atom": 33, "magnetic_order": "none"}, "notes_on_the_results": {"notes": ["VASP then ran HSE06 on four of the defect's structures and on the perfect cell, with the atoms held. Those are the states that were stable in r²SCAN or might become so, and the hybrid hasn't tested any other charge. The valence-band top is the perfect cell's highest level, moved by r²SCAN's step from its k-point to the true top, and the gap of 1.5 eV is HSE06's by our DFT code.", "The study in r²SCAN has these doubts. A separate search, for the crystal's doping limits, found this defect lower, with a formation energy at the valence-band top of 4.47 eV at a charge of +3. So which charges are stable isn't settled, nor is any level or energy that this undercuts. The hybrid ran only on its structures, so a level beside a charge of +3 isn't settled here either.", "As the Fermi level rises through the gap, the defect's charge seems to go from +2 to +1, then 0. (+2/+1) lies 0.54 eV above the valence-band top and 0.95 eV below the conduction-band bottom. (+1/0) isn't settled: at a charge of 0, a further electron may well be held like the one before it, but this method can't show by how much. It isn't known whether the defect can turn negative.", "Counting from the valence-band top, the study from r²SCAN's energies, in the same gap, has (+2/+1) at 0.53 eV; (+1/0) not settled.", "At a charge of +2, it has 3 N at 1.37 to 1.40 Å, where In had 4 N at 2.16 Å (of which 1 N is now 2.87 Å away), and lies 0.6 Å off the site, and 3 N atoms have moved 0.6 to 0.7 Å towards the defect's site. At a charge of +1, with one unpaired electron and 76% of the atoms' spin on one N, it has 2 N at 1.32 to 1.37 Å, where In had 4 N at 2.16 Å (of which 2 N are now 2.80 to 2.99 Å away), and lies 0.9 Å off the site.", "At a charge of 0, HSE06 leaves a force of 1.4 eV/Å, net of any in the perfect cell, on an atom of a localised state that misses being stable by 0.27 eV, so that state might gain up to some tenths of an eV by relaxing.", "These further numbers aren't settled. By HSE06's own states, at +2, +1, 0 and −1, (+1/0) lies 0.26 eV inside the conduction band.", "The remaining notes are on the crystal's structure and ground state.", "At its size, the gap in r²SCAN is typically 20 to 40% too narrow, by our tests, and can be under half the real one."]}, "run_times": {"this_property": ["Our DFT code, r²SCAN single point (8 atoms, 5×5×5 k-mesh): 7 s on 4 vCPUs (AMD EPYC).", "Our DFT code, HSE06 single point (8 atoms, 147 k-points): 8.5 min on 16 vCPUs (AMD EPYC).", "Our DFT code, r²SCAN single point with band energies (8 atoms, 6×6×6 k-mesh, bands at 4 k-points): 8 s on 4 vCPUs (AMD EPYC).", "Our DFT code, r²SCAN DFPT Γ-point phonons, permittivity and Born charges with their ground state (8 atoms, 400 k-points, further k-points of its own for the field's response): 30 s on 16 vCPUs (AMD EPYC).", "pydefect, finite-size charge corrections, 22 runs: 2 to 3 s each on 4 vCPUs (AMD EPYC), summing to 56 s.", "Its runs, timed or not, include those on the perfect crystal, and the semilocal search for the defect's structures."]}}